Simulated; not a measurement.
{"material": "amorphous SiO₂/largely crystalline HfO₂ with an oxide layer of 75% Lu and 25% Ca", "family": "dipole layers between amorphous silica and largely crystalline hafnia", "design": {"dopant": "Ca", "codopant": "Lu", "share": 75}, "added_cations_1e14_per_cm2": {"Ca": 1.81, "Lu": 5.44}, "method": "Learned potentials made this structure. NEP89 quenched the two films, and PET-MAD relaxed them, and then, with every mass set to 25 u, melted the middle of the stack at 5000 K, held it at 3200 K for 4.5 ps, cooled it to 1400 K in 9 ps and then to 100 K, and relaxed it. r²SCAN at 500 eV (PAW, Γ point, dipole correction) then relaxed it for up to 12 steps, towards 0.12 eV/Å. Atoms tagged 0 stayed where the potentials put them, and those tagged 2 moved as one body. The undoped stacks' and crystalline oxides' values were calculated beforehand in the DFT code, with the same PAW files. A threshold shift is the vacuum step of a blank, which is the same stack with a layer of HfO₂, less this stack's.", "check_against_measurements": "This method missed its check: for six elements, differences between mean shifts were 0.32 V off, where 0.25 was allowed and predicting no change gives 0.44. That supports a large change's direction, and not its size. The other quantities are unchecked. No measured shift was compared for Ca. No measured shift was compared for Lu.", "limits": "There is no silicon channel, gate metal or fixed charge, and the layer was put at the interface by hand. The potentials have no explicit long-range electrostatics. PET-MAD's energies favour large dipoles more than r²SCAN's do, so it probably exaggerates differences between layers. The slab's free faces can set its gap. The melt's height is fixed by an assumed volume for each oxide, which the added thickness mostly repeats.", "note": "This is one small glass. Its step scatters from glass to glass by 0.6 to 1.2 V, depending on the layer, so only the mean of many is a prediction. A state's shares are as the DFT code divides it among the atoms, and another division would give other shares.", "zero_of_the_shifts": "The blank only adds HfO₂ to HfO₂, which should shift nothing, yet its vacuum step lies 0.26 ± 0.05 V from that of the stack with no layer, for an unknown cause. So the zero of these shifts is unsure by about that much, and those from the blank were mostly more negative than the measured ones.", "threshold_shift_of_all_cells_V": {"mean": -0.442, "standard_error": 0.078, "cells": 128, "mean_from_the_stack_with_no_layer": -0.178}, "r2SCAN": {"vacuum_step_hafnia_less_silica_eV": -0.59, "slab_gap_eV": 3.987, "highest_filled_state_shares": {"O": 0.87, "Si": 0.0, "Hf": 0.02, "Lu": 0.11, "Ca": 0.0}, "lowest_empty_state_shares": {"O": 0.39, "Si": 0.0, "Hf": 0.6, "Lu": 0.0, "Ca": 0.0}, "threshold_shift_V": -0.96, "largest_force_left_eV_per_angstrom": 0.086, "dopants": {"Ca": {"effective_coordination_number": 5.11, "oxygen_bond_angstrom": 2.337, "share_of_its_oxygens_on_Si": 0.45, "share_of_its_oxygens_on_Hf": 0.55}, "Lu": {"effective_coordination_number": 5.53, "oxygen_bond_angstrom": 2.191, "share_of_its_oxygens_on_Si": 0.32, "share_of_its_oxygens_on_Hf": 0.77}}, "Si_O_Si_bridges": 42, "oxygens_on_one_Si": 12, "O_O_bonds": 0}, "structure_from_the_learned_potentials": {"cell_angstrom": [10.5, 10.5, 29.0], "elements": "O O Si O O O O O O O Si O O O Si Si O O Si Si O O Si Si O O Si O Si Si O Si Si Si Si Si O Si Si O Si O Si O O O O O Si O O O O O O Si O O O O O O O Si O O Si O O O O O Hf O O Hf O O O O O Hf Hf Hf O Hf O O O O Hf O O O Hf O O Hf Hf O O O O O O O Hf O O O Hf Hf Hf O O O O O O O O Hf O O O Hf Hf Hf O Hf O Hf O O Hf O O O O Hf Hf Hf O O O O O Lu Lu Lu O Ca O O Lu O Lu Ca O O O Lu O", "tags": "0101110100101101000010010111110001110000000001010000111101111101111110002112122122111122222122111122112112122111211221212211211212222112112212211111111111111111111", "positions_angstrom": [[8.918, 8.432, 8.357], [3.756, 9.454, 15.158], [9.775, 1.052, 7.123], [8.282, 10.118, 10.112], [0.289, 5.465, 15.035], [6.037, 10.272, 11.06], [4.837, 8.443, 7.955], [8.594, 6.044, 12.565], [6.283, 1.078, 8.571], [0.777, 1.049, 6.536], [6.015, 8.94, 12.051], [5.702, 6.305, 5.526], [0.474, 9.758, 9.979], [4.804, 6.87, 9.95], [7.134, 6.383, 6.399], [10.368, 7.038, 15.184], [3.78, 4.45, 5.272], [2.109, 9.531, 5.411], [1.842, 8.138, 6.252], [5.511, 2.351, 7.925], [5.009, 1.962, 13.375], [2.535, 3.349, 7.225], [4.111, 5.93, 5.922], [8.066, 3.652, 10.41], [6.579, 3.515, 7.702], [2.452, 6.911, 10.794], [0.64, 0.907, 9.839], [2.988, 4.545, 12.092], [9.972, 6.8, 12.176], [9.478, 9.023, 9.819], [4.159, 5.885, 7.546], [8.142, 3.76, 7.424], [2.794, 3.078, 8.794], [9.927, 2.309, 12.361], [2.11, 5.318, 10.998], [7.245, 3.32, 16.363], [8.94, 2.442, 6.824], [2.239, 0.499, 6.109], [9.228, 8.556, 6.766], [8.087, 7.658, 5.997], [5.133, 6.892, 8.389], [8.111, 5.044, 6.399], [3.501, 2.99, 5.961], [4.367, 2.756, 8.994], [4.866, 2.257, 6.451], [0.416, 1.576, 11.283], [2.849, 6.98, 5.603], [7.074, 4.873, 10.832], [3.508, 9.333, 8.284], [3.264, 0.193, 7.39], [6.653, 6.576, 7.941], [2.259, 8.384, 7.821], [6.832, 7.613, 11.526], [0.631, 5.625, 11.806], [0.234, 2.894, 13.668], [3.73, 7.87, 10.681], [0.204, 7.961, 6.309], [2.203, 4.388, 9.642], [7.358, 2.163, 10.516], [5.939, 5.599, 13.07], [4.42, 8.361, 12.066], [10.39, 7.546, 13.595], [8.663, 4.085, 8.935], [7.004, 0.639, 10.028], [3.437, 9.284, 9.902], [9.241, 3.516, 11.51], [7.061, 6.038, 11.996], [1.94, 1.729, 9.266], [9.674, 7.816, 10.928], [9.102, 10.183, 6.514], [2.8, 1.732, 5.178], [9.939, 0.973, 8.743], [10.324, 8.069, 23.395], [3.27, 5.459, 18.133], [5.144, 0.15, 20.054], [6.824, 2.821, 23.398], [1.555, 5.35, 20.149], [1.577, 4.114, 23.769], [3.324, 1.346, 22.008], [3.585, 5.488, 14.543], [10.323, 9.32, 21.812], [3.324, 2.82, 23.395], [4.938, 6.738, 18.042], [10.424, 9.171, 19.679], [0.092, 5.04, 17.92], [10.447, 3.968, 19.695], [8.574, 1.675, 23.822], [3.324, 6.597, 22.01], [6.825, 6.596, 22.009], [8.573, 9.364, 23.77], [8.575, 5.484, 22.297], [10.098, 7.365, 18.805], [10.325, 6.598, 22.006], [1.573, 1.673, 23.82], [2.23, 9.391, 16.383], [6.057, 3.833, 15.405], [1.418, 0.123, 20.16], [5.108, 1.197, 17.985], [3.324, 8.07, 23.397], [5.074, 1.674, 23.821], [8.983, 7.15, 16.07], [8.615, 10.104, 20.127], [10.324, 1.347, 22.009], [3.05, 8.01, 17.786], [5.635, 7.474, 16.369], [5.075, 6.924, 23.822], [4.792, 4.043, 13.919], [6.823, 9.319, 21.813], [10.323, 4.071, 21.815], [1.656, 8.007, 19.946], [8.565, 6.208, 18.053], [3.675, 1.071, 14.597], [6.826, 8.069, 23.396], [1.072, 7.713, 16.063], [7.672, 8.009, 18.375], [5.07, 4.114, 23.77], [8.571, 4.116, 23.772], [0.489, 9.917, 17.831], [6.824, 1.347, 22.01], [4.699, 2.785, 19.229], [8.577, 6.923, 23.822], [5.074, 0.233, 22.297], [8.511, 10.176, 15.396], [3.005, 2.954, 14.629], [3.324, 4.07, 21.812], [1.533, 6.681, 18.464], [6.756, 9.336, 19.623], [1.573, 0.234, 22.294], [6.456, 10.226, 17.828], [5.074, 5.484, 22.297], [5.074, 9.364, 23.77], [8.573, 0.235, 22.296], [6.824, 4.069, 21.814], [6.579, 5.617, 18.278], [3.356, 4.159, 19.705], [1.572, 9.364, 23.768], [1.637, 0.261, 14.999], [9.839, 2.251, 19.043], [3.324, 9.318, 21.812], [10.324, 2.82, 23.398], [1.03, 1.331, 18.368], [1.573, 5.484, 22.297], [1.573, 6.924, 23.822], [8.36, 2.478, 15.51], [5.003, 5.259, 20.23], [8.242, 4.536, 16.85], [8.645, 5.038, 19.918], [1.789, 4.485, 13.84], [10.064, 3.817, 16.11], [3.314, 9.343, 19.619], [4.959, 1.284, 16.026], [7.029, 0.92, 14.058], [8.99, 1.189, 13.017], [5.134, 8.045, 19.523], [6.606, 3.962, 19.571], [3.088, 0.358, 17.869], [10.084, 0.908, 14.961], [4.652, 7.482, 14.367], [6.301, 9.265, 13.581], [0.592, 2.093, 16.591], [6.716, 2.621, 17.738], [7.376, 8.79, 16.355], [1.805, 2.907, 19.374]]}, "structure_after_r2SCAN": {"cell_angstrom": [10.5, 10.5, 29.0], "elements": "O O Si O O O O O O O Si O O O Si Si O O Si Si O O Si Si O O Si O Si Si O Si Si Si Si Si O Si Si O Si O Si O O O O O Si O O O O O O Si O O O O O O O Si O O Si O O O O O Hf O O Hf O O O O O Hf Hf Hf O Hf O O O O Hf O O O Hf O O Hf Hf O O O O O O O Hf O O O Hf Hf Hf O O O O O O O O Hf O O O Hf Hf Hf O Hf O Hf O O Hf O O O O Hf Hf Hf O O O O O Lu Lu Lu O Ca O O Lu O Lu Ca O O O Lu O", "tags": "0101110100101101000010010111110001110000000001010000111101111101111110002112122122111122222122111122112112122111211221212211211212222112112212211111111111111111111", "positions_angstrom": [[8.918, 8.432, 8.357], [3.569, 9.554, 14.928], [9.775, 1.052, 7.123], [8.259, 10.159, 10.083], [0.157, 5.614, 14.855], [6.042, 10.34, 11.111], [4.837, 8.443, 7.955], [8.54, 6.084, 12.499], [6.283, 1.078, 8.571], [0.777, 1.049, 6.536], [6.004, 8.982, 12.067], [5.702, 6.305, 5.526], [0.45, 9.802, 10.029], [4.8, 6.873, 9.949], [7.134, 6.383, 6.399], [10.22, 7.175, 15.029], [3.78, 4.45, 5.272], [2.109, 9.531, 5.411], [1.842, 8.138, 6.252], [5.511, 2.351, 7.925], [4.836, 2.044, 13.104], [2.535, 3.349, 7.225], [4.111, 5.93, 5.922], [8.004, 3.713, 10.386], [6.579, 3.515, 7.702], [2.439, 6.947, 10.746], [0.628, 0.946, 9.852], [2.954, 4.567, 11.997], [9.916, 6.842, 12.098], [9.456, 9.068, 9.805], [4.159, 5.885, 7.546], [8.142, 3.76, 7.424], [2.794, 3.078, 8.794], [9.847, 2.395, 12.305], [2.071, 5.358, 10.92], [7.093, 3.449, 16.14], [8.94, 2.442, 6.824], [2.239, 0.499, 6.109], [9.228, 8.556, 6.766], [8.087, 7.658, 5.997], [5.133, 6.892, 8.389], [8.111, 5.044, 6.399], [3.501, 2.99, 5.961], [4.367, 2.756, 8.994], [4.866, 2.257, 6.451], [0.391, 1.688, 11.255], [2.849, 6.98, 5.603], [7.016, 4.953, 10.743], [3.508, 9.333, 8.284], [3.264, 0.193, 7.39], [6.653, 6.576, 7.941], [2.259, 8.384, 7.821], [6.832, 7.699, 11.476], [0.599, 5.676, 11.736], [0.091, 3.014, 13.618], [3.73, 7.89, 10.663], [0.204, 7.961, 6.309], [2.17, 4.416, 9.575], [7.304, 2.224, 10.501], [5.828, 5.692, 12.928], [4.411, 8.407, 12.034], [10.312, 7.692, 13.451], [8.663, 4.085, 8.935], [6.986, 0.683, 10.046], [3.437, 9.31, 9.893], [9.18, 3.613, 11.471], [7.006, 6.109, 11.921], [1.946, 1.733, 9.271], [9.632, 7.815, 10.834], [9.102, 10.183, 6.514], [2.8, 1.732, 5.178], [9.939, 0.973, 8.743], [10.117, 8.286, 23.115], [3.046, 5.645, 17.865], [4.959, 0.379, 19.758], [6.617, 3.038, 23.117], [1.346, 5.561, 19.878], [1.37, 4.331, 23.489], [3.117, 1.562, 21.728], [3.445, 5.563, 14.401], [10.115, 9.537, 21.531], [3.117, 3.036, 23.115], [4.734, 6.891, 17.902], [10.209, 9.368, 19.396], [-0.11, 5.24, 17.667], [10.246, 4.171, 19.434], [8.367, 1.892, 23.541], [3.117, 6.813, 21.729], [6.618, 6.812, 21.729], [8.365, 9.581, 23.489], [8.367, 5.7, 22.016], [9.88, 7.568, 18.544], [10.118, 6.815, 21.725], [1.366, 1.89, 23.539], [2.064, 9.56, 16.18], [5.922, 3.87, 15.129], [1.214, 0.32, 19.888], [4.925, 1.37, 17.72], [3.117, 8.287, 23.116], [4.867, 1.89, 23.541], [8.796, 7.295, 15.82], [8.413, 10.321, 19.848], [10.116, 1.564, 21.729], [2.893, 8.202, 17.568], [5.407, 7.573, 16.208], [4.868, 7.14, 23.541], [4.623, 4.112, 13.677], [6.616, 9.536, 21.533], [10.116, 4.288, 21.535], [1.441, 8.222, 19.669], [8.355, 6.382, 17.802], [3.517, 1.153, 14.333], [6.618, 8.285, 23.116], [0.894, 7.839, 15.953], [7.451, 8.173, 18.121], [4.863, 4.331, 23.49], [8.364, 4.332, 23.491], [0.286, 10.132, 17.547], [6.617, 1.563, 21.729], [4.473, 2.996, 18.914], [8.369, 7.14, 23.541], [4.867, 0.45, 22.016], [8.334, 10.313, 15.228], [2.89, 3.036, 14.453], [3.117, 4.287, 21.531], [1.321, 6.891, 18.19], [6.566, 9.53, 19.336], [1.366, 0.451, 22.014], [6.246, 10.378, 17.536], [4.867, 5.701, 22.017], [4.866, 9.581, 23.489], [8.366, 0.452, 22.016], [6.617, 4.286, 21.533], [6.391, 5.77, 18.026], [3.14, 4.354, 19.429], [1.365, 9.581, 23.487], [1.472, 0.371, 14.744], [9.641, 2.471, 18.735], [3.117, 9.535, 21.532], [10.117, 3.036, 23.117], [0.857, 1.536, 18.149], [1.366, 5.701, 22.017], [1.366, 7.14, 23.541], [8.219, 2.578, 15.337], [4.783, 5.479, 19.935], [8.049, 4.698, 16.591], [8.443, 5.237, 19.659], [1.673, 4.585, 13.738], [9.9, 3.956, 15.911], [3.125, 9.541, 19.359], [4.822, 1.366, 15.744], [6.879, 1.081, 13.931], [8.886, 1.264, 12.889], [4.942, 8.253, 19.331], [6.401, 4.134, 19.31], [2.901, 0.54, 17.606], [9.928, 1.013, 14.867], [4.433, 7.546, 14.271], [6.256, 9.272, 13.613], [0.512, 2.28, 16.361], [6.545, 2.763, 17.509], [7.124, 8.916, 16.05], [1.593, 3.097, 19.18]]}, "run_times": ["melt and quench of 2 cells with the learned potential PET-MAD, 64 runs (163 atoms): 2,431 to 6,362 s each on 4 vCPUs (AMD EPYC, Intel Xeon).", "r²SCAN relaxation, 128 runs (163 atoms): 152 to 1,458 s each on 16 vCPUs (AMD EPYC, Intel Xeon).", "HSE06 single point, 4 runs (163 atoms): 861 to 1,273 s each on 16 vCPUs (AMD EPYC, Intel Xeon)."]}